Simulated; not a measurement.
{"formula": "Hf2MoZn2", "space_group": "Cmmm", "property": "optical response and colour of a metal", "method": {"name": "r²SCAN", "program": "dft", "known_error": "In our tests on 21 metals, its reflectance near 633 nm missed the measured one by 4 percentage points in the median, but by 19 to 28 in copper, TiN and AuAl₂, and in an earlier test by 38 in VN."}, "notes": ["The spectrum is that of independent particles, without local fields or spin–orbit coupling. The free electrons' damping isn't calculated, but taken as 0.1 eV. The transitions between bands are smeared by 0.1 eV, and their lifetimes, which would smooth peaks and dips, are left out.", "A reflectance is a flat surface's at normal incidence, and the colour is that of its mirror reflection in daylight. They and ε are means over polarisations. The film is free-standing and has that mean ε, and the sunlight is AM1.5G. The sphere is far smaller than the wavelength, and a value for a range is a mean over photon energy. The dip is the lowest clear local minimum from 390 to 750 nm, and its place is only rough.", "The lowest plasmon is taken as the first energy at which ε₁ rises through zero with an ε₂ under 2, or under 5 if that zero is sharp. The strongest peak of energy loss can lie far higher. Over 8 eV ε₁ often grazes zero, so the plasmon can be many eV wide, and another zero could have counted. Its energy hasn't been tested against measurement."], "structure": {"cell": {"a": 3.657, "b": 14.37, "c": 3.369}, "sites": [["Hf", "4i", 0, 0.1062, 0], ["Mo", "2c", 0.5, 0, 0.5], ["Zn", "4j", 0, 0.303, 0.5]], "relaxed_in": "r²SCAN", "starting_structure": "a calculated one from the Alexandria database"}, "values": {"unscreened_plasma_energy_of_free_electrons_eV": 4.52, "least_unscreened_plasma_energy_over_polarisations_eV": 2.6, "polarisation_of_plasmon_and_onset": "along a", "lowest_plasmon_eV": 16.15, "interband_onset_eV": null, "reflectance_percent": {"450 nm": 46, "550 nm": 43, "633 nm": 42, "650 nm": 44}, "permittivity_at_633_nm": {"ε1": 3.1, "ε2": 12}, "dip_in_reflectance": {"wavelength_nm": 620, "reflectance_percent": 41}, "interband_ε2": {"0.5 eV": 36, "0.75 eV": 30, "1 eV": 36, "1.25 eV": 27, "1.5 eV": 17, "2 eV": 12, "3 eV": 17, "5 eV": 10}, "colour_CIELAB": {"L*": 71, "a*": 1, "b*": -3, "C*": 3}, "sunlight_absorbed_by_an_opaque_piece_percent": 46, "daylight_through_a_10_nm_film_percent": 31, "width_of_hyperbolic_range_eV": 0.0, "absorption_of_a_small_sphere_in_water_um2_per_um3": {"400 to 700 nm": 13, "700 to 1350 nm": 6.5}, "mean_interband_ε2_from_800_to_2500_nm": 29}, "ground_state": {"method": "r²SCAN", "program": "dft", "energy_above_hull_meV_per_atom": 100, "magnetic_order": "none"}, "notes_on_the_results": {"notes": ["The free electrons' plasma energy is 4.52 eV (5.7 along a, 2.6 along b and 4.7 along c). The plasmon is given for light polarised along a, where the crystal conducts best. That polarisation's ε₁ first rises through zero at 1.88 eV, but with an ε₂ of 13 that is too damped to count as a plasmon. The lowest zero that is sharp, or has little loss, is the plasmon at 16.15 eV.", "Up to 8 eV, the mean ε₂ of the transitions between bands has a local peak of 18 at 3.4 eV. For light polarised along a, the ε₂ of the transitions between bands is already over 1 at 0.3 eV, the lowest energy that is looked at, so no onset is given. A clear window, in which it stays under 1 just above the plasmon, is looked for only where the plasmon lies under 5 eV.", "At 633 nm, depending on the polarisation, it reflects 43% along a, 43% along b and 39% along c, a contrast of 4 points.", "Between 0.5 and 5 eV, a small sphere of it in water absorbs with its most prominent peak at 1.89 eV, where its cross-section for each volume is 14 μm² per μm³ and ε is 1.2 + 11i for the polarisation that absorbs most. By 5 eV that cross-section has risen further, to 51. The sphere's plasmon needs ε₁ near −3.5 and a small ε₂.", "From 3.81 eV to 4.63 eV, ε₁ is negative for one polarisation and positive for another, and that is the widest of several such stretches. But to count as hyperbolic it has to be larger in size than ε₂ in both, and no such range is 0.05 eV wide. Within that stretch it comes nearest at 4.32 eV, where ε is −3.5 + 12i along a, 0.58 + 14i along b and 0.40 + 12i along c."]}, "run_times": {"this_property": ["r²SCAN single point with independent-particle optics (5 atoms, 630 k-points, 315-point k-mesh for the optics, 89 bands, k·p interpolation between the k-points): 41 s on 4 vCPUs (AMD EPYC)."]}}